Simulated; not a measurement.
{"formula": "Pd2Se3", "space_group": "Pbcn", "property": "band gap", "method": {"name": "HSE06, without phonons or spin–orbit coupling", "program": "dft", "known_error": "In our tests HSE06 closed several narrow gaps, of up to 0.3 eV, and an optical one of 0.75 eV. A zero can also be false where the real crystal has a lower symmetry."}, "notes": ["The calculation keeps the crystal's symmetry, so it could miss a gap that needs orbitals or charges to order, or atoms to pair."], "values": {"band_gap_eV": 0.0}, "structure": {"cell": {"a": 9.044, "b": 6.555, "c": 6.661}, "sites": [["Pd", "8d", 0.1048, 0.2462, 0.034], ["Se", "4c", 0, 0.5455, 0.25], ["Se", "8d", 0.1546, 0.1078, 0.3914]], "relaxed_in": "r²SCAN", "starting_structure": "a calculated one from the Alexandria database"}, "ground_state": {"method": "r²SCAN", "program": "dft", "energy_above_hull_meV_per_atom": 62, "band_gap_eV": 0.0, "magnetic_order": "none"}, "notes_on_the_results": {"notes": ["The remaining notes are on the crystal's structure and ground state.", "Another structure of this formula, one from OQMD in space group Pmmn, lies 52 meV per atom below the crystal."]}, "run_times": {"this_property": ["HSE06 single point with band energies (20 atoms, 32 k-points, bands at 9 k-points): 88 s on 16 vCPUs (Intel Xeon).", "HSE06 single point (20 atoms, 32 k-points): 85 s on 16 vCPUs (Intel Xeon).", "Together these used 46 vCPU-minutes."]}}